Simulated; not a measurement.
{"fragment": "C2", "formula": "C2", "covered_by": "F*, 12 in the cell, or 11.8 a nm²", "face": "Ru(0001)", "about": "Part of a network of reactions for the thermal atomic layer deposition of Ru on itself. The slab was cut from the crystal at rev-vdW-DF2's lattice (a = 2.711, c = 4.276 Å), and is 6.4 Å thick, with its lowest 50% of atoms held. In rev-vdW-DF2's tests of this slab with Cl, CO and an adatom, a finer k-mesh than the energies' moved an energy of adsorption by up to 0.01 eV (0.5%), a wider cell (where the site was the same) by 0.01 eV (0.6%), and more held layers by 0.07 eV (3.3%), where the percentages are of those energies' mean size.", "method": "Plane-wave PAW DFT in our DFT code. rev-vdW-DF2 made the structures and vibrations, from starts that learned potentials proposed, and r²SCAN+rVV10, optB88-vdW and RPBE are single points on those structures. optB88-vdW is close kin to rev-vdW-DF2, so their agreement shows little. RPBE has no dispersion, so it binds large fragments too weakly, to the slab and to each other. A star marks what is adsorbed. Energies are electronic, with no zero-point energy unless they say so. PET-MAD ran with D3 dispersion. The slab is Ru64, with its lowest 32 atoms held, in a cell of 1.02 nm² by 22.5 Å, with a dipole correction. Its k-mesh is 2×2 shifted for structures and 3×3 shifted for energies, which are extrapolated from a Gaussian smearing of 0.2 eV. Each energy had a search for lower electronic states. rev-vdW-DF2's also tested for a magnet, and the other methods have spin only where it found one. In a bond or a structure the slab's atoms are marked (s) and the layer's (l), and z is from the slab's highest atom under the layer alone. Atoms count as bonded within 1.22 times the sum of their covalent radii plus 0.1 Å, and hollows of different stacking aren't told apart. Wavenumbers are with the slab held still, so by the reduced mass the stretch of a bond to one of its atoms is too low, by up to about half where that atom is much the lighter. The layer is held still too, so the stretch of a heavy atom's bond to one of its light atoms can be several times too low. The layer's copies are spectators, and whatever the equation names is added to them. Every structure has that same count, which stay whole on the slab but are arranged anew, and its energy is taken against the layer alone, as its own search arranged it, which needn't be the lowest way. What is added can squeeze the spectators into the rest of a small cell, which can cost more than on a wide face at this coverage. Only a metal atom that is added, bare or in a complex, may bond to spectators, and not if one of its ligands is their like. Any other bond to one counts as another species, and so as another step. Whether such a layer would form, or last at a process's temperature, isn't tested here.", "the_layer_alone_in_rev-vdW-DF2": {"copies_by_their_bonds": {"F to 3 Ru": 8, "F to 1 Ru": 4}}, "known_errors": ["Against 9 binding energies of H, O and small molecules on Ru, Rh and Ir, derived from measurements, the mean absolute error was 0.33 eV (29% of the mean size) in rev-vdW-DF2, 0.49 (43%) in r²SCAN+rVV10, 0.33 (29%) in optB88-vdW and 0.29 (25%) in RPBE. In rev-vdW-DF2, all of them were too strong. RPBE's error is mostly that of NH₃ and two alkanes, which it binds too weakly or not at all. In rev-vdW-DF2, 7 differences between them of over 0.2 eV (0.61 on average) were 25% off, and 100% had the right sign. So rev-vdW-DF2 missed our pass mark (0.2 eV and 25%, with differences under 50% off and 85% right in sign). Trends between faces are barely tested. No measured case had a halogen, a precursor or a large ligand, or was on Mo or a compound.", "No measured case had B, Si, P, a bare cluster or a C–C scission, and the error in an energy of formation grows with each atom.", "That check is of clean faces. Among spectators only two values were checked, water's binding among O on Ru and CO's barrier to burning among O on Rh (with 0.44 of a layer, against the measured 0.5), and the mean absolute error was 0.18 eV (20% of the mean size) in rev-vdW-DF2, 0.33 (37%) in r²SCAN+rVV10, 0.18 (21%) in optB88-vdW and 0.27 (30%) in RPBE. These are too few for a pass.", "A lower arrangement may exist. A fragment that is no step's reactant has seldom had such a start.", "Of 161 random states and tops on covered faces, a search twice as long from another seed found one lower by over 0.1 eV for 29 (18%), by 1.12 eV at most, and only a higher one for 25. It found one for 1 of the 2 that had none.", "In 14 random cases with no spin in the narrower cells, VASP's r²SCAN+rVV10 gave the saddles' heights over their two ends within 0.008 eV of this program's on average (1.0% of their mean size), and 0.04 eV at worst."], "search": "The learned potential PET-MAD relaxed 56 starts, and then 32 changes to the lowest. Some were set aside, as a spectator rose out of contact with the slab (5 starts); it bonded to a spectator (2 starts). Another learned potential relaxed the lowest again. DFT relaxed 4 of the proposed structures.", "reaction": "2 CH4(g) → C2* + 4 H2(g)", "its_energy_eV": {"covered": {"rev-vdW-DF2": 5.14, "r²SCAN+rVV10": 5.38, "optB88-vdW": 5.26, "RPBE": 6.17, "range": "1.03 eV, 19% of their mean size (0.24 eV without RPBE)", "signs": "agree"}, "clean": {"rev-vdW-DF2": 2.94, "r²SCAN+rVV10": 3.14, "optB88-vdW": 3.04, "RPBE": 3.6}}, "rise_from_the_clean_face_eV": {"rev-vdW-DF2": 2.2, "r²SCAN+rVV10": 2.25, "optB88-vdW": 2.22, "RPBE": 2.57, "range": "0.37 eV, 16% of their mean size (0.05 eV without RPBE)", "signs": "agree"}, "in_rev-vdW-DF2": {"bonded": "C to 3 Ru (×2)", "bonded_on_the_clean_face": "C to 3 Ru (×2)", "bonds_to_the_slab_Å": {"C1–Ru(s)": [2.01, 2.09, 2.09], "C2–Ru(s)": [2.0, 2.1, 2.13]}, "own_bonds_Å": {"C1–C2": 1.35}, "bader_charge_e": -0.71, "bader_charges_e": {"C1": -0.34, "C2": -0.36}, "work_function_eV": {"the_layer_alone": 7.5, "with_it": 7.51}, "wavenumbers_cm-1": "420 446 460 482 485 1394", "to_the_nearest_spectators_Å": ["C1–F(l) 2.81", "C1–F(l) 2.85", "C2–F(l) 2.97"], "structure_Å": "C1 0.00 0.00 1.29; C2 -0.03 1.34 1.23; Ru(s) 1.55 0.58 0.01; Ru(s) 0.00 -1.70 0.21; Ru(s) -1.55 0.57 0.00; Ru(s) 0.02 3.00 0.11; F(l) 2.74 0.49 1.69; F(l) -2.82 0.15 1.66; F(l) 0.69 4.18 1.70"}, "run_times": ["a search for a fragment's layers with the learned potential PET-MAD (88 atoms): 1,569 s on 16 vCPUs (AMD EPYC).", "anneals by molecular dynamics, and relaxations with a learned potential, and not DFT (76 atoms): 120 s on one shared H100.", "relaxations with a learned potential, and not DFT, 2 runs (76 to 78 atoms): 2 s each on one shared H100.", "rev-vdW-DF2 relaxation of a slab in our DFT code, 9 runs (76 to 78 atoms): 44 to 138 s each on 16 vCPUs (AMD EPYC, Intel Xeon).", "rev-vdW-DF2 single point on a slab in our DFT code, with a search for lower electronic states, 3 runs (76 to 78 atoms): 32 to 931 s each on 16 vCPUs (AMD EPYC, Intel Xeon).", "a search for a fragment's poses with the learned potential PET-MAD (66 atoms): 89 s on 16 vCPUs (AMD EPYC).", "a search for a fragment's poses among spectators with the learned potential PET-MAD (78 atoms): 492 s on 16 vCPUs (Intel Xeon).", "r²SCAN+rVV10 single point on a slab in our DFT code, with a search for lower electronic states, 2 runs (76 to 78 atoms): 122 to 334 s each on 16 vCPUs (AMD EPYC, Intel Xeon).", "optB88-vdW single point on a slab in our DFT code, with a search for lower electronic states, 2 runs (76 to 78 atoms): 39 to 68 s each on 16 vCPUs (AMD EPYC).", "RPBE single point on a slab in our DFT code, with a search for lower electronic states, 2 runs (76 to 78 atoms): 35 to 57 s each on 16 vCPUs (AMD EPYC, Intel Xeon).", "rev-vdW-DF2 force constants of an adsorbate by finite differences in our DFT code (78 atoms): 1,293 s on 16 vCPUs (Intel Xeon)."]}